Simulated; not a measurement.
{"formula": "CsInCl3", "space_group": "I4/m", "property": "the gap in a hybrid made for molecules, with unscreened exchange at long range", "method": {"name": "a long-range corrected hybrid, starting from the crystal as relaxed in r²SCAN+rVV10", "program": "dft", "settings": {"hybrid": "CAM-B3LYP"}, "run_in": "CAM-B3LYP", "as_run": ["The DFT code calculated the crystal as relaxed in r²SCAN+rVV10, with no atom moved, in CAM-B3LYP, which has 19% exact exchange at short range and 65% at long range, with parameters fitted to molecules."], "in_general": "CAM-B3LYP (Yanai et al., 2004) and LC-ωPBE (Vydrov and Scuseria, 2006) lack a crystal's screening. Spin–orbit coupling and zero-point motion are left out. Allowing for those, in our tests CAM-B3LYP's gaps were 1 to 3 eV too wide in semiconductors and main-group oxides, and LC-ωPBE's 4 to 5, reaching 5 and 7 with partly filled d shells. CAM-B3LYP was within about 1 eV in alkali halides and alkaline-earth fluorides. The DFT code gives the levels and the moments. Our own scripts find the band edges, taking levels between the k-mesh's points from a like hybrid of shorter range."}, "notes": ["The DFT code calculated the crystal as relaxed in r²SCAN+rVV10, with no atom moved, in CAM-B3LYP, which has 19% exact exchange at short range and 65% at long range, with parameters fitted to molecules."], "values": {"band_gap_by_CAM-B3LYP_in_eV": 5.2}, "structure": {"cell": {"a": 16.86, "c": 10.983}, "sites": [["Cs", "4d", 0, 0.5, 0.25], ["Cs", "16i", 0.1095, 0.2113, 0.2206], ["In", "2a", 0, 0, 0], ["In", "2b", 0, 0, 0.5], ["In", "8h", 0.0915, 0.6927, 0], ["In", "8h", 0.2451, 0.4165, 0], ["Cl", "4e", 0, 0, 0.2704], ["Cl", "8h", 0.048, 0.8358, 0], ["Cl", "8h", 0.0513, 0.3523, 0], ["Cl", "8h", 0.1368, 0.5521, 0], ["Cl", "8h", 0.2349, 0.7394, 0], ["Cl", "8h", 0.3631, 0.5619, 0], ["Cl", "16i", 0.0929, 0.698, 0.2328]], "relaxed_in": "r²SCAN+rVV10", "starting_structure": "a calculated one from the Open Quantum Materials Database"}, "notes_on_the_results": {"notes": ["Band gap (CAM-B3LYP): 5.20 eV, indirect, from the zone-boundary point k = (0.5, 0.5, 0) to the zone-boundary point k = (0.5, 0, 0.5). The least direct gap is 5.33 eV, at the zone-boundary point k = (0.5, 0, 0.5). r²SCAN+rVV10's own gap is 2.09 eV, and its least direct gap is 2.20 eV. Here k is in the reciprocal axes of the conventional cell."]}, "run_times": {"this_calculation": ["CAM-B3LYP single point (50 atoms, 3 k-points): 3.4 min on 32 vCPUs (Intel Xeon).", "The DFT code, double-range-separated hybrid single point with band energies (50 atoms, 3 k-points, bands at 4 k-points): 8.1 min on 32 vCPUs (AMD EPYC).", "Together these used 6.1 vCPU-hours."]}}